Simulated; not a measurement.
{"series": "Ions by the loss of OtBu from P(OtBu)X2, in the gas", "what_changes": "the ligand X", "about": "These values are gathered from the members' own records, and the series may have further members that aren't given here. A pair of members is compared in the methods that have both. The methods disagree on it if two put it in opposite orders, each by more than any stated margin, and it's otherwise too close to tell if one is within that margin. Signs are counted likewise. A percentage is null where the mean size is within the margin. Agreement between methods doesn't show that they're right.", "quantities": [{"quantity": "the threshold at 0 K of dissociative attachment, with the electron on what is lost, in eV", "methods_and_checks": ["A threshold is the least energy that an electron has to bring for the parts at rest, with no barrier or resonance calculated, and a negative one means that the step gives out energy. Single points in PySCF, in a triple-zeta basis with diffuse functions (quadruple zeta for CCSD(T)), on ωB97X-D3(BJ) structures, with a shared spin–orbit shift and, unless the value is vertical, zero-point energy. A member may never have been made. Each ion has the lowest form that any start reached. Other isomers weren't searched for, and may lie lower. Thresholds of attachment aren't checked against measurements."], "members": [{"member": "e⁻ + PH2(OtBu) → PH2 + OtBu⁻ (X = H)", "ωB97M-V": 1.61, "PBE0-D3(BJ)": 1.52, "r²SCAN-D4": 1.35, "B2GP-PLYP-D3(BJ)": 1.52, "CCSD(T)": 1.5}, {"member": "e⁻ + PMe2(OtBu) → PMe2 + OtBu⁻ (X = Me)", "ωB97M-V": 1.93, "PBE0-D3(BJ)": 1.8, "r²SCAN-D4": 1.66, "B2GP-PLYP-D3(BJ)": 1.84, "CCSD(T)": 1.85}, {"member": "e⁻ + PCl2(OtBu) → PCl2 + OtBu⁻ (X = Cl)", "ωB97M-V": 1.95, "PBE0-D3(BJ)": 1.83, "r²SCAN-D4": 1.71, "B2GP-PLYP-D3(BJ)": 1.89, "CCSD(T)": 1.87}], "agreement": {"margin": 0.05, "all methods": {"on_each_member's_sign": {"agree": 3, "disagree": 0}, "on_each_pair's_order": {"agree": 2, "disagree": 0, "too_close_to_tell": 1}}, "PBE0-D3(BJ) against ωB97M-V": {"on_each_member's_sign": {"agree": 3, "disagree": 0}, "on_each_pair's_order": {"agree": 2, "disagree": 0, "too_close_to_tell": 1}, "mean_difference": -0.113, "mean_absolute_difference_as_percent_of_the_mean_size": 6.2, "mean_absolute_difference_in_changes_between_members_as_percent_of_their_mean_size": 11.8}, "r²SCAN-D4 against ωB97M-V": {"on_each_member's_sign": {"agree": 3, "disagree": 0}, "on_each_pair's_order": {"agree": 2, "disagree": 0, "too_close_to_tell": 1}, "mean_difference": -0.257, "mean_absolute_difference_as_percent_of_the_mean_size": 14.0, "mean_absolute_difference_in_changes_between_members_as_percent_of_their_mean_size": 8.8}, "B2GP-PLYP-D3(BJ) against ωB97M-V": {"on_each_member's_sign": {"agree": 3, "disagree": 0}, "on_each_pair's_order": {"agree": 2, "disagree": 0, "too_close_to_tell": 1}, "mean_difference": -0.08, "mean_absolute_difference_as_percent_of_the_mean_size": 4.4, "mean_absolute_difference_in_changes_between_members_as_percent_of_their_mean_size": 8.8}, "CCSD(T) against ωB97M-V": {"on_each_member's_sign": {"agree": 3, "disagree": 0}, "on_each_pair's_order": {"agree": 2, "disagree": 0, "too_close_to_tell": 1}, "mean_difference": -0.09, "mean_absolute_difference_as_percent_of_the_mean_size": 4.9, "mean_absolute_difference_in_changes_between_members_as_percent_of_their_mean_size": 8.8}}}, {"quantity": "the threshold at 0 K of dissociative ionisation, in eV", "methods_and_checks": ["A threshold is the least energy that an electron has to bring for the parts at rest, with no barrier or resonance calculated, and a negative one means that the step gives out energy. Single points in PySCF, in a triple-zeta basis with diffuse functions (quadruple zeta for CCSD(T)), on ωB97X-D3(BJ) structures, with a shared spin–orbit shift and, unless the value is vertical, zero-point energy. A member may never have been made. Each ion has the lowest form that any start reached. Other isomers weren't searched for, and may lie lower. The check that follows covers only the members that are marked as within it. On 16 measured thresholds of dissociative ionisation (of halomethanes, three hydrides and three carbonyls), ωB97M-V is off by a mean of 0.25 eV (2.1%), which passes the limit of 3% that was set beforehand, as do its trends."], "members": [{"member": "e⁻ + PH2(OtBu) → PH2⁺ + OtBu + 2 e⁻ (X = H)", "ωB97M-V": 13.07, "PBE0-D3(BJ)": 13.18, "r²SCAN-D4": 13.22, "B2GP-PLYP-D3(BJ)": 13.14, "CCSD(T)": 13.17}, {"member": "e⁻ + PMe2(OtBu) → PMe2⁺ + OtBu + 2 e⁻ (X = Me)", "ωB97M-V": 11.47, "PBE0-D3(BJ)": 11.44, "r²SCAN-D4": 11.41, "B2GP-PLYP-D3(BJ)": 11.58, "CCSD(T)": 11.68}, {"member": "e⁻ + PCl2(OtBu) → PCl2⁺ + OtBu + 2 e⁻ (X = Cl)", "ωB97M-V": 12.22, "PBE0-D3(BJ)": 12.19, "r²SCAN-D4": 12.11, "B2GP-PLYP-D3(BJ)": 12.31, "CCSD(T)": 12.35}], "agreement": {"margin": 0.05, "all methods": {"on_each_member's_sign": {"agree": 3, "disagree": 0}, "on_each_pair's_order": {"agree": 3, "disagree": 0}}, "PBE0-D3(BJ) against ωB97M-V": {"on_each_member's_sign": {"agree": 3, "disagree": 0}, "on_each_pair's_order": {"agree": 3, "disagree": 0}, "mean_difference": 0.0167, "mean_absolute_difference_as_percent_of_the_mean_size": 0.5, "mean_absolute_difference_in_changes_between_members_as_percent_of_their_mean_size": 8.8}, "r²SCAN-D4 against ωB97M-V": {"on_each_member's_sign": {"agree": 3, "disagree": 0}, "on_each_pair's_order": {"agree": 3, "disagree": 0}, "mean_difference": -0.00667, "mean_absolute_difference_as_percent_of_the_mean_size": 0.9, "mean_absolute_difference_in_changes_between_members_as_percent_of_their_mean_size": 16.3}, "B2GP-PLYP-D3(BJ) against ωB97M-V": {"on_each_member's_sign": {"agree": 3, "disagree": 0}, "on_each_pair's_order": {"agree": 3, "disagree": 0}, "mean_difference": 0.09, "mean_absolute_difference_as_percent_of_the_mean_size": 0.7, "mean_absolute_difference_in_changes_between_members_as_percent_of_their_mean_size": 2.5}, "CCSD(T) against ωB97M-V": {"on_each_member's_sign": {"agree": 3, "disagree": 0}, "on_each_pair's_order": {"agree": 3, "disagree": 0}, "mean_difference": 0.147, "mean_absolute_difference_as_percent_of_the_mean_size": 1.2, "mean_absolute_difference_in_changes_between_members_as_percent_of_their_mean_size": 6.9}}}, {"quantity": "the threshold at 0 K of dissociative attachment, with the electron on what remains, in eV", "methods_and_checks": ["A threshold is the least energy that an electron has to bring for the parts at rest, with no barrier or resonance calculated, and a negative one means that the step gives out energy. Single points in PySCF, in a triple-zeta basis with diffuse functions (quadruple zeta for CCSD(T)), on ωB97X-D3(BJ) structures, with a shared spin–orbit shift and, unless the value is vertical, zero-point energy. A member may never have been made. Each ion has the lowest form that any start reached. Other isomers weren't searched for, and may lie lower. Thresholds of attachment aren't checked against measurements."], "members": [{"member": "e⁻ + PH2(OtBu) → PH2⁻ + OtBu (X = H)", "ωB97M-V": 2.16, "PBE0-D3(BJ)": 2.04, "r²SCAN-D4": 1.94, "B2GP-PLYP-D3(BJ)": 2.24, "CCSD(T)": 2.17}, {"member": "e⁻ + PMe2(OtBu) → PMe2⁻ + OtBu (X = Me)", "ωB97M-V": 3.1, "PBE0-D3(BJ)": 2.99, "r²SCAN-D4": 2.92, "B2GP-PLYP-D3(BJ)": 3.15, "CCSD(T)": 3.11}, {"member": "e⁻ + PCl2(OtBu) → PCl2⁻ + OtBu (X = Cl)", "ωB97M-V": 2.1, "PBE0-D3(BJ)": 2.01, "r²SCAN-D4": 2.0, "B2GP-PLYP-D3(BJ)": 2.18, "CCSD(T)": 2.12}], "agreement": {"margin": 0.05, "all methods": {"on_each_member's_sign": {"agree": 3, "disagree": 0}, "on_each_pair's_order": {"agree": 2, "disagree": 1}}, "PBE0-D3(BJ) against ωB97M-V": {"on_each_member's_sign": {"agree": 3, "disagree": 0}, "on_each_pair's_order": {"agree": 2, "disagree": 0, "too_close_to_tell": 1}, "mean_difference": -0.107, "mean_absolute_difference_as_percent_of_the_mean_size": 4.3, "mean_absolute_difference_in_changes_between_members_as_percent_of_their_mean_size": 3.0}, "r²SCAN-D4 against ωB97M-V": {"on_each_member's_sign": {"agree": 3, "disagree": 0}, "on_each_pair's_order": {"agree": 2, "disagree": 1}, "mean_difference": -0.167, "mean_absolute_difference_as_percent_of_the_mean_size": 6.8, "mean_absolute_difference_in_changes_between_members_as_percent_of_their_mean_size": 12.0}, "B2GP-PLYP-D3(BJ) against ωB97M-V": {"on_each_member's_sign": {"agree": 3, "disagree": 0}, "on_each_pair's_order": {"agree": 3, "disagree": 0}, "mean_difference": 0.07, "mean_absolute_difference_as_percent_of_the_mean_size": 2.9, "mean_absolute_difference_in_changes_between_members_as_percent_of_their_mean_size": 3.0}, "CCSD(T) against ωB97M-V": {"on_each_member's_sign": {"agree": 3, "disagree": 0}, "on_each_pair's_order": {"agree": 2, "disagree": 0, "too_close_to_tell": 1}, "mean_difference": 0.0133, "mean_absolute_difference_as_percent_of_the_mean_size": 0.5, "mean_absolute_difference_in_changes_between_members_as_percent_of_their_mean_size": 1.0}}}]}